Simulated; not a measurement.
{"property": "binding of a point defect to a dislocation", "host": "GaP", "host_structure": "zinc-blende", "dislocation": "perfect 60° dislocation", "burgers_vector": "1/2⟨110⟩, 3.86 Å long", "line": "⟨110⟩", "glide_plane": "{111}", "core": "P core", "form": "glide set, with a 5/7 ring and a single period (rings as seen along the line)", "defect": "Si in place of Ga", "series": ["Substitutes for Ga, and its vacancy, at the perfect 60° dislocation (P core) in GaP, by defect", "Si in place of Ga at the dislocations of GaP, by dislocation"], "definition": "The defect's energy in the perfect crystal less that at its best place found at the core, each over the same cell without it, so that a positive value means attraction. The defect is defined by the atoms added and removed, and may take any shape. The main value has the Fermi level at the middle of each method's own gap, and on each side the charge that HSE06 makes stable there, among those found. The cores' own bands keep their filling.", "cell": "A periodic cell of 576 atoms, 15.4 Å long along the line, has two straight dislocations of opposite sign. Each lies 19 Å from the nearest other, and the cell was strained to cancel its mean stress, except along the line. They were begun undissociated, and the cell is too small for widely split partials. The two cores are chemically unlike, and can carry opposite charges, which shifts each one's electrostatic potential. One dislocation takes the defect.", "method": "Plane-wave PAW DFT in our DFT code, at 0 K, with no vibrations or spin–orbit coupling. Every run has a cutoff of 330 eV (the middle of its fade, and below the program's default for many elements) and Gaussian smearing of 0.01 eV. r²SCAN relaxed the structures, at its own lattice. The values in HSE06 and a dielectric-dependent r²SCAN hybrid (10.7% exact exchange, which is 1/ε∞ in r²SCAN) are single points on those. Each supercell's energy follows our DFT code's search for lower electronic states, magnetic ones included. The reference is a perfect supercell of 576 atoms with the same length along the line. Forces are under 0.02 eV/Å, at the k-point (¼, ¼, ¼). Charged cells have Kumagai and Oba's correction, with r²SCAN's static permittivity (a mean of 11.4), and the two cells are aligned by the potential at the atoms farthest from the cores. A charge counts only where our own test finds its carriers bound to the defect, and not spread through the cell or along a core. A carrier that only a hybrid's own relaxation would trap is missed.", "search": "At the core the learned potential PET-MAD made 57 relaxations, from unlike sites and from random leaps. At each charge of the main search another learned potential relaxed 36 starts. DFT relaxed 13 structures: the lowest of those and some sites picked for their strain or bonding, and at other charges its own lowest and some with a bond opened. The perfect crystal was searched likewise, with 7 in DFT.", "known_errors": "This kind of calculation missed its small check against measurements. In Si, r²SCAN binds neutral O 44% and neutral B 90% more strongly than measured, and neutral Au 53% more weakly, though measurements average over sites. A weaker check of sites, mostly against images of nitride alloys, passed with 9 of 10: in eight cases in GaN, AlN and diamond (four from one experiment) r²SCAN puts the solute on the observed side of the core, as its size alone would, and in GaN it picks the dislocation that gathers more Al, but not the one that gathers more Mg. Binding energies in other hosts, and the charge levels, are unchecked. In 15 repeats, a cell with 1.8 times the atoms changed r²SCAN's binding by 0.025 eV (3%) on average, and by up to 0.08 eV (20%) for a charged dopant in GaAs. In 5, a longer line changed it by 0.016 eV (1%) on average. In 29 random cases, two searches from different seeds, one twice as wide and neither with exchanges of atoms, gave main values within 0.05 eV in 25. For a vacancy and an interstitial in SiC they differed by 0.6 and 0.7 eV (19 and 66%). In 6 cases the energy at some charge differed by over 0.1 eV, so the other charges and the levels are less sure. On 67 bindings in 14 semiconductors, r²SCAN in VASP differed by 0.024 eV (2%) on average, and at most by 0.18 eV (43%), for Cu in InP. That leaves out five in which VASP ended in another spin state, and those in which it gave no value. In 58 tests of r²SCAN, PBEsol and RPBE on small cells, these settings gave forces within 0.5% of those at 600 eV with the default cores.", "doubts": ["A charged defect's binding here includes the electrostatic potential of a charged line, which depends on the distance to the other core, and in a real crystal on its screening."], "charge": {"at_the_core": 1, "in_the_perfect_crystal": 1}, "binding_energy_eV": {"r²SCAN": 0.6, "HSE06": 0.64, "dielectric-dependent r²SCAN hybrid": 0.63}, "agreement": "All find attraction. They span 0.04 eV, or 6% of their mean size.", "by_charge": {"+1": {"r²SCAN at the core": "4 P at 2.22–2.28 Å, 0.0 μB", "r²SCAN in the perfect crystal": "4 P at 2.29 Å, 0.0 μB", "binding_eV": {"r²SCAN": 0.6, "HSE06": 0.64}}, "0": {"r²SCAN at the core": "leaves electrons in a band", "r²SCAN in the perfect crystal": "leaves electrons in a band"}, "−1": {"r²SCAN at the core": "leaves electrons in a band", "r²SCAN in the perfect crystal": "3 P at 2.28 Å, 0.0 μB, and metastable, as freeing carriers to a band gains 0.39 eV"}, "−3": {"r²SCAN at the core": "not calculated", "r²SCAN in the perfect crystal": "leaves electrons in a band"}}, "charge_levels": {"about": "Transitions between the charges that count, in eV above the perfect crystal's valence edge, so with no shallow, hydrogen-like ones. HSE06 has only the charges that r²SCAN makes stable in or near its gap, at the core or in the crystal. The core's are given only within the window in which the clean core stays neutral, as judged by the clean array's bands and by opening or forming a bond to trap two carriers, with like trials of one. Here it's narrowed by a deeper trap, which separate runs found by relaxing a guest's charged form without the guest.", "r²SCAN": {"crystal's_gap": 1.85, "in_the_perfect_crystal": "none found", "window": [0.46, 1.11], "at_the_core": "none found", "binding_eV_with_the_Fermi_level_at_the_window's_ends": [0.6, 0.6]}, "HSE06": {"crystal's_gap": 2.23, "in_the_perfect_crystal": "none found", "window": [0.76, 1.51], "at_the_core": "none found", "binding_eV_with_the_Fermi_level_at_the_window's_ends": [0.64, 0.64]}}, "by_place": {"about": "r²SCAN's binding at each unlike place that it relaxed, with the charge +1 there and in the perfect crystal.", "columns": ["x from the core's middle (Å)", "y", "the clean site's volume (% over the crystal's)", "nearest atoms", "binding (eV)"], "rows": [[1.3, -2.6, -6.5, "4 P at 2.22–2.28 Å", 0.6], [-1.7, -2.6, -5.2, "4 P at 2.21–2.31 Å", 0.39], [2.8, 0.6, 1.0, "4 P at 2.23–2.37 Å", 0.23], [-1.9, 0.6, -1.5, "4 P at 2.25–2.38 Å", 0.05], [-8.0, 10.3, 0.2, "4 P at 2.28–2.29 Å", 0.03, "between the dislocations"], [1.1, 3.7, 10.9, "4 P at 2.30–2.43 Å", -0.41]]}, "structures_in_r²SCAN": {"about": "Of the main states. Atoms are given in Å from the guest, with z along the line, and at the core y normal to {111}. The crystal's nearest neighbours are 2.36 Å apart. A Löwdin charge depends on its basis, and suits only a comparison of the two places.", "clean_core": {"period_ang": 3.86, "in_7.71_ang_of_line": {"rings_of_3_4_5_or_7_atoms": {"5": 2, "7": 6}, "atoms_without_their_four_usual_neighbours": {"P bonded to 2 Ga and 1 P": 2, "P bonded to 3 Ga and 1 P": 2}}, "shortest_and_longest_bonds_ang": {"Ga–P": [2.29, 2.52], "P–P": [2.21, 2.21]}, "least_and_greatest_bond_angle_deg": [85, 137]}, "at_the_core": {"ang_from_the_core's_middle": 2.9, "side": "the extra half-plane's (compressed)", "clean_site's_Voronoi_volume_percent_over_the_crystal's": -6.5, "clean_site's_neighbours": {"P": 4}, "electron's_potential_energy_at_the_clean_site_over_the_far_atoms'_eV": 0.42, "nearest_atoms": "4 P at 2.22–2.28 Å", "ang_off_its_site": 0.07, "host_atoms_that_moved_over_0.3_bonds": 0, "Lowdin_charge_e": 0.46, "moment_added_to_the_cell_muB": 0.0, "charge_correction_eV": 0.07, "atoms": ["Si 0.00 0.00 0.00", "P -2.02 -0.86 0.32", "P -0.47 2.19 -0.11", "P 1.06 -0.70 1.86", "P 1.06 -0.74 -1.88", "Ga -3.02 0.00 -1.57", "P -2.40 2.25 -1.20", "Ga 3.19 0.19 1.60", "Ga 1.49 3.22 -0.86", "Ga -2.04 -3.18 0.22", "Ga -3.00 0.04 2.32", "Ga 1.20 -3.06 1.92", "Ga 1.20 -3.08 -1.90", "Ga 0.00 0.08 -3.83", "P 2.71 2.49 1.17", "Ga 3.18 0.19 -2.21", "Ga 0.00 0.08 3.88", "P -2.07 -0.87 -3.52", "P -2.40 2.30 2.64"]}, "in_the_perfect_crystal": {"nearest_atoms": "4 P at 2.29 Å", "ang_off_its_site": 0.0, "host_atoms_that_moved_over_0.3_bonds": 0, "Lowdin_charge_e": 0.47, "moment_added_to_the_cell_muB": 0.0, "charge_correction_eV": 0.07, "atoms": ["Si 0.00 0.00 0.00", "P -2.15 -0.76 0.00", "P 0.00 2.29 0.00", "P 1.08 -0.76 1.87", "P 1.08 -0.76 -1.87", "Ga -1.12 3.13 1.95", "Ga -3.33 0.02 -1.95", "Ga -3.33 0.02 1.95", "Ga 3.35 0.02 1.91", "Ga -1.12 3.13 -1.95", "Ga 1.10 -3.16 -1.91", "Ga 2.25 3.13 0.00", "Ga 1.10 -3.16 1.91", "Ga 3.35 0.02 -1.91", "Ga -2.20 -3.17 0.00", "Ga -0.02 0.02 3.86", "Ga -0.02 0.02 -3.86"]}}, "run_times": ["r²SCAN relaxation of the host alone in the dipole's cell, with a search for lower electronic states, in our DFT code (576 atoms): 45 s on one H100.", "a search of a defect's sites and shapes, with the learned potential PET-MAD, 2 runs (576 atoms): 159 to 246 s each on 16 vCPUs (Intel Xeon).", "r²SCAN relaxation of the defect in the dipole's cell, with a search for lower electronic states, in our DFT code, 13 runs (576 atoms): 42 to 110 s each on one H100.", "relaxations with a learned potential, and not DFT, 7 runs (576 atoms): 3 to 7 s each on one shared H100.", "HSE06 single point of the defect in the dipole's cell, with a search for lower electronic states, in our DFT code (576 atoms): 88 s on one H100.", "HSE06 single point of the host alone in the dipole's cell, with a search for lower electronic states, in our DFT code (576 atoms): 85 s on one H100.", "r²SCAN relaxation of carriers that the clean core traps, in the dipole's cell, with a search for lower electronic states, in our DFT code, 8 runs (576 atoms): 46 to 149 s each on one H100.", "r²SCAN relaxation of the host after the guest has left, in the dipole's cell, with a search for lower electronic states, in our DFT code, 2 runs (576 atoms): 64 s each on one H100.", "HSE06 single point of carriers that the clean core traps, in the dipole's cell, with a search for lower electronic states, in our DFT code, 2 runs (576 atoms): 87 to 97 s each on one H100.", "dielectric-dependent r²SCAN hybrid single point of the defect in the dipole's cell, with a search for lower electronic states, in our DFT code (576 atoms): 125 s on one H100.", "dielectric-dependent r²SCAN hybrid single point of the host alone in the dipole's cell, with a search for lower electronic states, in our DFT code (576 atoms): 116 s on one H100.", "r²SCAN relaxation of the host alone in the perfect supercell, with a search for lower electronic states, in our DFT code (576 atoms): 35 s on one H200.", "r²SCAN relaxation of the defect in the perfect supercell, with a search for lower electronic states, in our DFT code, 7 runs (576 atoms): 42 to 114 s each on one H100.", "HSE06 single point of the defect in the perfect supercell, with a search for lower electronic states, in our DFT code, 2 runs (576 atoms): 91 to 101 s each on one H100.", "HSE06 single point of the host alone in the perfect supercell, with a search for lower electronic states, in our DFT code (576 atoms): 79 s on one H200.", "dielectric-dependent r²SCAN hybrid single point of the defect in the perfect supercell, with a search for lower electronic states, in our DFT code (576 atoms): 126 s on one H100.", "dielectric-dependent r²SCAN hybrid single point of the host alone in the perfect supercell, with a search for lower electronic states, in our DFT code (576 atoms): 112 s on one H200."]}